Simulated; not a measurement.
{"formula": "Ti6PtSn", "space_group": "Pm-3", "property": "Bader charges", "method": {"name": "r²SCAN, with Bader's analysis of the density", "program": "our DFT code", "known_error": "In our tests on over 100 crystals, our DFT code's and VASP's mean charges of an element differed by 0.01 e in the median, and by about 0.3 e at most, in perchlorates, where our DFT code's match a calculation with all the electrons."}, "notes": ["A Bader charge is not an oxidation state: in a salt it's usually smaller, and in an alloy it also counts how the atoms share the space.", "Our own script averages the atoms' charges, and gives any maximum of the density on a bond between two like atoms of a non-metal or metalloid to those atoms.", "Electrons between the atoms, as in an electride, count as an atom's unless the density has a maximum there.", "The values leave out spin–orbit coupling."], "caution": "The crystal's structure or ground state is in some doubt; see the notes after the results.", "values": {"mean_charges_e": {"Ti": 0.77, "Pt": -2.84, "Sn": -1.75}, "mean_basin_volumes_Å3": {"Ti": 13.0, "Pt": 28.8, "Sn": 27.2}}, "structure": {"cell": {"a": 5.119}, "sites": [["Ti", "6f", 0.2396, 0, 0.5], ["Pt", "1a", 0, 0, 0], ["Sn", "1b", 0.5, 0.5, 0.5]], "relaxed_in": "r²SCAN", "starting_structure": "a calculated one from the Open Quantum Materials Database"}, "ground_state": {"method": "r²SCAN", "program": "our DFT code", "energy_above_hull_meV_per_atom": 24, "magnetic_order": "ferromagnetic", "kind_of_order_is_decided_in_this_method": false}, "notes_on_the_results": {"notes": ["The remaining notes are on the crystal's structure and ground state.", "The magnetic order is undecided, since the lowest states are too close to rank with confidence. DFT often gives a metal weak moments that the real one lacks, so this one's may not be real."]}, "run_times": {"this_property": ["Our DFT code, r²SCAN single point with Bader charges (8 atoms, 686 k-points, spin-polarised): 52 s on 4 vCPUs (AMD EPYC)."]}}